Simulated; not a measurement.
{"formula": "LiPaSn2S5", "space_group": "Cmc2_1", "property": "Bader charges", "method": {"name": "r²SCAN+rVV10, with Bader's analysis of the density", "program": "our DFT code", "known_error": "In our tests on over 100 crystals, our DFT code's and VASP's mean charges of an element differed by 0.01 e in the median, and by about 0.3 e at most, in perchlorates, where our DFT code's match a calculation with all the electrons."}, "notes": ["Sites are numbered by element in the order of the structure's list, and are given only where an element's atoms differ by 0.05 e or more.", "A Bader charge is not an oxidation state: in a salt it's usually smaller, and in an alloy it also counts how the atoms share the space.", "Our own script averages the atoms' charges, and gives any maximum of the density on a bond between two like atoms of a non-metal or metalloid to those atoms.", "The values leave out spin–orbit coupling.", "The remaining notes are on the crystal's structure and ground state.", "Few compounds of Pa have been made, so a missing competing phase is likelier than usual.", "With spin–orbit coupling a gap in r²SCAN+rVV10 is usually too narrow, so it needn't be nearer the real one than the gap without."], "caution": "The crystal's structure or ground state is in some doubt; see the notes after the results.", "structure": {"cell": {"a": 3.996, "b": 17.241, "c": 12.752}, "sites": [["Li", "4a", 0, 0.0515, 0], ["Pa", "4a", 0, 0.2848, 0.4322], ["Sn", "4a", 0, 0.3962, 0.8083], ["Sn", "4a", 0, 0.4059, 0.1817], ["S", "4a", 0, 0.0037, 0.1762], ["S", "4a", 0, 0.1308, 0.4467], ["S", "4a", 0, 0.1964, 0.0625], ["S", "4a", 0, 0.2353, 0.7948], ["S", "4a", 0, 0.4348, 0.393]], "relaxed_in": "r²SCAN+rVV10", "starting_structure": "a calculated one from the Alexandria database"}, "values": {"mean_charges_e": {"Li": 0.89, "Pa": 2.32, "Sn": 1.08, "S": -1.07}, "charges_of_unlike_sites_e": {"Sn1": 1.12, "Sn2": 1.04, "S1": -1.09, "S2": -1.03, "S3": -1.04, "S4": -1.02, "S5": -1.18}, "mean_basin_volumes_Å3": {"Li": 3.7, "Pa": 18.7, "Sn": 24.6, "S": 29.6}}, "ground_state": {"method": "r²SCAN+rVV10", "program": "our DFT code", "energy_above_hull_meV_per_atom": 54, "magnetic_order": "none"}, "notes_on_the_results": {"notes": ["The remaining notes are on the crystal's structure and ground state.", "At its size, the gap in r²SCAN+rVV10 is typically 20 to 40% too narrow, by our tests, and can be under half the real one."]}, "run_times": {"this_property": ["Our DFT code, r²SCAN+rVV10 single point with Bader charges (18 atoms, 120 k-points): 23 s on 16 vCPUs (Intel Xeon)."]}}